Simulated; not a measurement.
{"fragment": "TaBr", "formula": "TaBr", "covered_by": "Cl*, 6 in the cell, or 3.9 a nm²", "face": "TaSi₂(10-12)", "about": "Part of a network of reactions for the thermal atomic layer deposition of TaSi2 on itself. The slab was cut from the crystal at rev-vdW-DF2's lattice (a = 4.800, c = 6.586 Å), and is 7.6 Å thick, with its lowest 52% of atoms held and Si outermost. In rev-vdW-DF2 it had the lowest surface energy of 24 endings of 6 low-index faces that aren't polar, each in its smallest cell, at chemical potentials midway between those of the film's equilibria with its two neighbouring solids. In rev-vdW-DF2's tests of this slab with Cl, CO and an adatom, a finer k-mesh than the energies' moved an energy of adsorption by up to 0.009 eV (0.6%), a wider cell (where the site was the same) by 0.01 eV (0.7%), and more held layers by 0.06 eV (3.8%), where the percentages are of those energies' mean size.", "method": "Plane-wave PAW DFT in our DFT code. rev-vdW-DF2 made the structures and vibrations, from starts that learned potentials proposed, and r²SCAN+rVV10, optB88-vdW and RPBE are single points on those structures. optB88-vdW is close kin to rev-vdW-DF2, so their agreement shows little. RPBE has no dispersion, so it binds large fragments too weakly, to the slab and to each other. A star marks what is adsorbed. Energies are electronic, with no zero-point energy unless they say so. PET-MAD ran with D3 dispersion. The slab is Ta27Si60, with its lowest 45 atoms held, in a cell of 1.53 nm² by 25 Å, with a dipole correction. Its k-mesh is 2×2 shifted for structures and 3×3 shifted for energies, which are extrapolated from a Gaussian smearing of 0.2 eV. Each energy had a search for lower electronic states. rev-vdW-DF2's also tested for a magnet, and the other methods have spin only where it found one. In a bond or a structure the slab's atoms are marked (s) and the layer's (l), and z is from the slab's highest atom under the layer alone. Atoms count as bonded within 1.22 times the sum of their covalent radii plus 0.1 Å, and hollows of different stacking aren't told apart. Wavenumbers are with the slab held still, so by the reduced mass the stretch of a bond to one of its atoms is too low, by up to about half where that atom is much the lighter. The layer is held still too, so the stretch of a heavy atom's bond to one of its light atoms can be several times too low. The layer's copies are spectators, and whatever the equation names is added to them. Every structure has that same count, which stay whole on the slab but are arranged anew, and its energy is taken against the layer alone, as its own search arranged it, which needn't be the lowest way. What is added can squeeze the spectators into the rest of a small cell, which can cost more than on a wide face at this coverage. Only a metal atom that is added, bare or in a complex, may bond to spectators, and not if one of its ligands is their like. Any other bond to one counts as another species, and so as another step. Whether such a layer would form, or last at a process's temperature, isn't tested here.", "the_layer_alone_in_rev-vdW-DF2": {"copies_by_their_bonds": {"Cl to 1 Si and 1 Ta": 5, "Cl to 1 Si": 1}}, "known_errors": ["Against 9 binding energies of H, O and small molecules on Ru, Rh and Ir, derived from measurements, the mean absolute error was 0.33 eV (29% of the mean size) in rev-vdW-DF2, 0.49 (43%) in r²SCAN+rVV10, 0.33 (29%) in optB88-vdW and 0.29 (25%) in RPBE. In rev-vdW-DF2, all of them were too strong. RPBE's error is mostly that of NH₃ and two alkanes, which it binds too weakly or not at all. In rev-vdW-DF2, 7 differences between them of over 0.2 eV (0.61 on average) were 25% off, and 100% had the right sign. So rev-vdW-DF2 missed our pass mark (0.2 eV and 25%, with differences under 50% off and 85% right in sign). Trends between faces are barely tested. No measured case had a halogen, a precursor or a large ligand, or was on Mo or a compound.", "In all 26 whole reactions that were checked against tabulated enthalpies (of metal halides, carbonyls and RuO₄), all four methods put the way from the gaseous precursor to the film too far uphill, by a mean 1.6 to 1.9 eV a molecule (47% to 57% of the mean size). Their spread doesn't show this error, and how it's shared among the steps is unknown.", "That check is of clean faces. Among spectators only two values were checked, water's binding among O on Ru and CO's barrier to burning among O on Rh (with 0.44 of a layer, against the measured 0.5), and the mean absolute error was 0.18 eV (20% of the mean size) in rev-vdW-DF2, 0.33 (37%) in r²SCAN+rVV10, 0.18 (21%) in optB88-vdW and 0.27 (30%) in RPBE. These are too few for a pass.", "A lower arrangement may exist. A fragment that is no step's reactant has seldom had such a start.", "Of 161 random states and tops on covered faces, a search twice as long from another seed found one lower by over 0.1 eV for 29 (18%), by 1.12 eV at most, and only a higher one for 25. It found one for 1 of the 2 that had none.", "In 14 random cases with no spin in the narrower cells, VASP's r²SCAN+rVV10 gave the saddles' heights over their two ends within 0.008 eV of this program's on average (1.0% of their mean size), and 0.04 eV at worst."], "search": "The learned potential PET-MAD relaxed 62 starts, and then 32 changes to the lowest. Some were set aside, as a spectator rose out of contact with the slab (9 starts). Another learned potential relaxed the lowest again. DFT relaxed 4 of the proposed structures.", "reaction": "Ta(solid) + HBr(g) → TaBr* + 0.5 H2(g)", "its_energy_eV": {"covered": {"rev-vdW-DF2": -1.6, "r²SCAN+rVV10": -1.78, "optB88-vdW": -1.7, "RPBE": -1.62, "range": "0.18 eV, 11% of their mean size (0.18 eV without RPBE)", "signs": "agree"}, "clean": {"rev-vdW-DF2": -1.74, "r²SCAN+rVV10": -1.97, "optB88-vdW": -1.77, "RPBE": -1.67}}, "rise_from_the_clean_face_eV": {"rev-vdW-DF2": 0.14, "r²SCAN+rVV10": 0.19, "optB88-vdW": 0.06, "RPBE": 0.06, "range": "0.13 eV, 116% of their mean size (0.13 eV without RPBE)", "signs": "agree"}, "in_rev-vdW-DF2": {"bonded": "Ta to 5 Si and 2 Ta", "bonded_on_the_clean_face": "Ta to 5 Si and 2 Ta", "bonds_to_the_slab_Å": {"Ta1–Si(s)": [2.53, 2.6, 2.61, 2.69, 2.83], "Ta1–Ta(s)": [2.94, 3.31]}, "own_bonds_Å": {"Ta1–Br2": 2.44}, "bader_charge_e": 0.53, "bader_charges_e": {"Ta1": 1.02, "Br2": -0.5}, "work_function_eV": {"the_layer_alone": 4.86, "with_it": 5.13}, "wavenumbers_cm-1": "28 41 90 125 145 257", "to_the_nearest_spectators_Å": ["Ta1–Cl(l) 3.61", "Ta1–Cl(l) 4.23", "Ta1–Cl(l) 5.43"], "structure_Å": "Ta1 0.00 0.00 0.80; Br2 0.30 0.31 3.20; Si(s) -0.33 -0.11 -1.78; Ta(s) 0.45 2.37 -0.88; Ta(s) -2.66 -1.08 -0.85; Si(s) 1.50 -1.59 -0.78; Si(s) 2.34 0.70 -0.12; Si(s) -0.69 -2.64 0.06; Si(s) -1.94 1.37 -0.05; Cl(l) -0.52 -3.34 2.07; Cl(l) -3.90 -1.50 1.44; Cl(l) 3.72 -3.95 1.03"}, "run_times": ["a search for a fragment's layers with the learned potential PET-MAD (108 atoms): 3,490 s on 16 vCPUs (AMD EPYC).", "anneals by molecular dynamics, and relaxations with a learned potential, and not DFT (93 atoms): 121 s on one shared H100.", "relaxations with a learned potential, and not DFT, 2 runs (93 to 95 atoms): 1 to 2 s each on one shared H100.", "rev-vdW-DF2 relaxation of a slab in our DFT code, 9 runs (93 to 95 atoms): 119 to 311 s each on 16 vCPUs (AMD EPYC, Intel Xeon).", "rev-vdW-DF2 single point on a slab in our DFT code, with a search for lower electronic states, 3 runs (93 to 95 atoms): 33 to 462 s each on 16 vCPUs (AMD EPYC, Intel Xeon).", "a search for a fragment's poses with the learned potential PET-MAD (89 atoms): 300 s on 16 vCPUs (AMD EPYC).", "a search for a fragment's poses among spectators with the learned potential PET-MAD (95 atoms): 272 s on 16 vCPUs (Intel Xeon).", "r²SCAN+rVV10 single point on a slab in our DFT code, with a search for lower electronic states, 2 runs (93 to 95 atoms): 234 to 711 s each on 16 vCPUs (AMD EPYC, Intel Xeon).", "optB88-vdW single point on a slab in our DFT code, with a search for lower electronic states, 2 runs (93 to 95 atoms): 88 to 122 s each on 16 vCPUs (AMD EPYC, Intel Xeon).", "RPBE single point on a slab in our DFT code, with a search for lower electronic states, 2 runs (93 to 95 atoms): 81 to 85 s each on 16 vCPUs (AMD EPYC, Intel Xeon).", "rev-vdW-DF2 force constants of an adsorbate by finite differences in our DFT code (95 atoms): 820 s on 16 vCPUs (Intel Xeon)."]}